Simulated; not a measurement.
{"formula": "LaY3S6", "space_group": "P2_1/m", "property": "Seebeck coefficient against doping and temperature", "of": {"carriers": "holes"}, "method": {"name": "Boltzmann equation at a constant relaxation time, on HSE06's bands with spin–orbit coupling, as our own script fitted them to its levels and r²SCAN's", "program": "The DFT code and BoltzTraP2 26.3.1"}, "notes": ["BoltzTraP2 interpolated the bands from 174 k-points that symmetry leaves distinct, and misses further points near the edges by about 1 meV.", "The values without an axis are for grains of all orientations side by side. In so low a symmetry the axes are the conductivity's principal ones, which are found anew at each doping and temperature.", "While one sign of carrier conducts, the coefficient depends on how the relaxation time changes with energy, and not on its length. The second set of values has scattering in proportion to the density of states, which in doped crystals missed measurements by more, nearly always falling short, and sometimes had the wrong sign.", "The highest power factor is sought among the dopings of 10¹⁷ to 10²¹ per cm³ that give the coefficient the carriers' own sign, and leave the Fermi level within 0.5 eV of the gap.", "Doping only moves the Fermi level in the static crystal's bands, which is crude at 10²¹ per cm³. Phonon drag and polarons are left out, and whether the crystal can be so doped or so heated isn't calculated.", "The remaining notes are on the crystal's structure and ground state.", "The gap in r²SCAN is typically 20 to 30% too narrow, by our tests."], "caution": "Some of these results are doubtful; see the notes after them.", "values": {"net_doping_per_cm3": [1e+18, 1e+19, 1e+20, 1e+21], "seebeck_coefficient_microvolt_per_K": {"300 K": [464, 270, 102, 4], "600 K": [550, 353, 165, 22], "900 K": [597, 399, 206, 51]}, "seebeck_coefficient_with_scattering_by_density_of_states_microvolt_per_K": {"300 K": [410, 218, 62, -2], "600 K": [495, 299, 114, -11], "900 K": [543, 346, 153, -4]}, "seebeck_coefficient_by_axis_microvolt_per_K": {"best conducting": {"300 K": [460, 265, 96, 30], "600 K": [538, 341, 151, 63], "900 K": [578, 379, 184, 98]}, "second": {"300 K": [472, 277, 112, -22], "600 K": [571, 374, 190, -18], "900 K": [632, 435, 244, 2]}, "third": {"300 K": [473, 279, 113, 2], "600 K": [568, 371, 184, 18], "900 K": [616, 418, 224, 48]}}, "conductivity_over_relaxation_time_1e18_per_ohm_m_s": {"300 K": [0.042, 0.41, 3.8, 15], "600 K": [0.036, 0.35, 3.2, 15], "900 K": [0.029, 0.29, 2.7, 14]}, "conductivity_over_relaxation_time_by_axis_1e18_per_ohm_m_s": {"best conducting": {"300 K": [0.085, 0.84, 7.3, 18], "600 K": [0.068, 0.67, 5.9, 18], "900 K": [0.052, 0.51, 4.6, 17]}, "second": {"300 K": [0.024, 0.24, 2.3, 18], "600 K": [0.023, 0.23, 2.2, 17], "900 K": [0.021, 0.21, 2.0, 16]}, "third": {"300 K": [0.017, 0.17, 1.6, 10], "600 K": [0.016, 0.16, 1.5, 9.3], "900 K": [0.014, 0.14, 1.4, 8.3]}}, "undoped_seebeck_coefficient_microvolt_per_K": {"900 K": -125}, "undoped_seebeck_coefficient_with_scattering_by_density_of_states_microvolt_per_K": {"900 K": -258}, "undoped_seebeck_coefficient_by_axis_microvolt_per_K": {"best conducting": {"900 K": -614}, "second": {"900 K": 458}, "third": {"900 K": -194}}, "undoped_conductivity_over_relaxation_time_1e18_per_ohm_m_s": {"900 K": 3.8e-05}, "undoped_conductivity_over_relaxation_time_by_axis_1e18_per_ohm_m_s": {"best conducting": {"900 K": 4.8e-05}, "second": {"900 K": 4.3e-05}, "third": {"900 K": 2.1e-05}}, "undoped_carriers_of_each_sign_per_cm3": {"900 K": 580000000000000.0}, "fermi_level_below_the_valence_band_top_eV": {"300 K": [-0.08, -0.01, 0.08, 0.33], "600 K": [-0.21, -0.09, 0.05, 0.33], "900 K": [-0.37, -0.19, 0.01, 0.31]}, "conductivity_mass_in_electron_masses": {"300 K": [0.67, 0.68, 0.75, 1.8], "600 K": [0.79, 0.8, 0.87, 1.9], "900 K": [0.97, 0.98, 1.1, 2.1]}, "seebeck_mass_in_electron_masses": {"300 K": [0.8, 0.8, 0.79, null], "600 K": [0.77, 0.77, 0.76, 0.36], "900 K": [0.74, 0.74, 0.73, 0.57]}, "highest_power_factor_over_relaxation_time_1e10_W_per_m_K2_s": {"300 K": 4.2, "600 K": 8.8, "900 K": 12}, "doping_at_that_power_factor_per_cm3": {"300 K": 5e+19, "600 K": 1e+20, "900 K": 1e+20}, "seebeck_coefficient_at_that_power_factor_microvolt_per_K": {"300 K": 146, "600 K": 168, "900 K": 179}, "gap_of_these_bands_eV": 1.87}, "structure": {"cell": {"a": 11.122, "b": 4.021, "c": 11.392, "beta": 108.75}, "sites": [["La", "2e", 0.0506, 0.25, 0.1949], ["Y", "2e", 0.1614, 0.25, 0.5876], ["Y", "2e", 0.4439, 0.25, 0.333], ["Y", "2e", 0.6794, 0.25, 0.0016], ["S", "2e", 0.1196, 0.25, 0.9628], ["S", "2e", 0.3938, 0.25, 0.5571], ["S", "2e", 0.4776, 0.25, 0.1109], ["S", "2e", 0.7315, 0.25, 0.7709], ["S", "2e", 0.8031, 0.25, 0.2514], ["S", "2e", 0.9179, 0.25, 0.5925]], "relaxed_in": "r²SCAN", "starting_structure": "a calculated one from the Materials Project"}, "ground_state": {"method": "r²SCAN", "program": "dft", "energy_above_hull_meV_per_atom": 0, "magnetic_order": "none"}, "notes_on_the_results": {"notes": ["The bands are r²SCAN's, corrected by a fit to HSE06's own levels at 36 k-points. Near the edges the fit misses a point that is left out of it by about 2 meV, on average.", "The bands have a gap of 1.87 eV, against a gap of 1.41 eV in r²SCAN with spin–orbit coupling. HSE06 places f bands only roughly, so these results would be unreliable if the narrow f bands of La lay near a band edge, which this calculation doesn't tell.", "Within 0.3 eV of their top, the valence bands have maxima at Γ (one valley).", "The undoped values hang on the gap, and the coefficient above all on the assumption that electrons and holes have the same relaxation time. At 900 K they hold only for a perfect crystal, since a real one's defects can outnumber so few carriers. At 900 K the coefficient can be tens of μV/K off, since the sums count no state over 18 kT from the Fermi level. At 300 and 600 K the gap is too wide for the sums to give them.", "Each mass is that of one parabolic band with as many holes and the same conductivity or Seebeck coefficient. The Seebeck mass is null where no such band was found."], "on_the_method": {"known_error": "In our only tests with gaps over 1 eV in r²SCAN, on three oxides and TiCoSb, whose gaps reach 2.2 eV, it fell short of all 14 measured coefficients, typically by a third."}}, "run_times": {"this_property": ["r²SCAN+SOC single point with band energies, 5 runs (20 atoms, 20 k-points): from 22 s (bands at 6 k-points) to 89 s (bands at 81 k-points) on 16 vCPUs (AMD EPYC), summing to 4.2 min.", "Gaussian-process model of a hybrid's correction to the bands, 3 runs: 1 to 2 s each on 4 vCPUs (Intel Xeon), summing to 4 s.", "HSE06+SOC single point with band energies, 3 runs (20 atoms, 12 k-points, light settings): from 2.2 min (bands at 9 k-points) to 3.3 min (bands at 12 k-points) on 32 vCPUs (AMD EPYC), summing to 8.1 min.", "BoltzTraP2, band interpolation and Boltzmann transport (20 atoms, 12 bands, 174 irreducible k-points): 3 s on 4 vCPUs (Intel Xeon).", "BoltzTraP2, band interpolation and search for valleys (20 atoms, 12 bands, 174 irreducible k-points): 2 s on 4 vCPUs (Intel Xeon).", "Together these used 5.4 vCPU-hours."]}}